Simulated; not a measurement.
{"formula": "Sr2Nb2O7", "space_group": "Cmcm", "property": "band gap", "method": {"name": "HSE06, without phonons or spin–orbit coupling, but for the values that name the coupling", "program": "dft", "known_error": "In our tests on 25 oxides of early transition metals to which it gave 2 to 4 eV, HSE06 missed the measured gap, mostly an edge of absorption, by 0.4 eV on average, and was usually too wide."}, "notes": ["HSE06's band edges were sought on its k-mesh, at points where the ground state's bands lie at or near their edges, and where its own levels pointed to a narrower gap. So a place that symmetry doesn't fix is usually taken from those bands, and is only rough.", "Coordinates of k are in the reciprocal axes of the conventional cell."], "structure": {"cell": {"a": 3.968, "b": 27.192, "c": 5.706}, "sites": [["Sr", "4c", 0, 0.2881, 0.25], ["Sr", "4c", 0, 0.5528, 0.25], ["Nb", "4c", 0, 0.1608, 0.25], ["Nb", "4c", 0, 0.9444, 0.25], ["O", "4a", 0, 0, 0], ["O", "4c", 0, 0.4528, 0.25], ["O", "4c", 0, 0.6504, 0.25], ["O", "8f", 0, 0.0997, 0.0071], ["O", "8f", 0, 0.2072, 0.0117]], "relaxed_in": "r²SCAN", "starting_structure": "a guess, made by putting other elements into another crystal's structure, and relaxing or resizing it with learned potentials"}, "values": {"band_gap_eV": 3.81, "gap_type": "indirect, but nearly direct", "valence_top_at": "near k = (0.35, 0, 0)", "conduction_bottom_at": "Γ", "least_direct_gap_eV": 3.82, "least_direct_gap_at": "Γ", "band_gap_with_spin_orbit_eV": 3.81}, "measured": ["Measured on Sr2Nb2O7 (layered perovskite, Cmc21): band gap 4.0 eV.", "Measured on Sr2Nb2O7 (phase not stated): band gap 3.9 eV (indirect, with tail to 3.4 eV, photoelectrolysis quantum efficiency).", "Measured on Sr2Nb2O7 (layered perovskite, Cmc21): band gap 3.9 eV.", "Measured on Sr2Nb2O7 (Cmc21): optical gap 3.87 eV (at an unstated temperature, by diffuse reflectance, on a powder)."], "ground_state": {"method": "r²SCAN", "program": "dft", "energy_above_hull_meV_per_atom": 6, "band_gap_eV": 2.83, "magnetic_order": "none"}, "notes_on_the_results": {"notes": ["Spin–orbit coupling doesn't change the gap in r²SCAN on this structure, and so is taken not to change HSE06's.", "The remaining notes are on the crystal's structure and ground state.", "The crystal lies 6 meV per atom above another structure of this formula, in space group Pna2_1."]}, "run_times": {"this_property": ["HSE06 single point with band energies (22 atoms, 48 k-points, bands at 3 k-points): 42 s on 16 vCPUs (AMD EPYC).", "r²SCAN+SOC single point with band energies (22 atoms, 40 k-points, with a search for the band edges over many further k-points): 18 s on 16 vCPUs (AMD EPYC).", "Together these used 16 vCPU-minutes.", "Of these, the runs added for a study of the band edges with spin–orbit coupling (methods run: r²SCAN+SOC) used 4.8 vCPU-minutes.", "A calculation may also rest on runs that weren't added for it."]}}